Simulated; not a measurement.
{"formula": "CaTa4O11", "space_group": "P6_322", "property": "the band gap in LAK, TASK, mTASK or HLE17, semilocal stand-ins for a hybrid", "method": {"name": "a meta-GGA made for gaps, starting from the crystal as relaxed in r²SCAN", "program": "VASP 6.6.1", "settings": {"functional": "LAK"}, "run_in": "LAK", "in_general": "Each meta-GGA is self-consistent on the ground state's structure and magnetic order, without spin–orbit coupling. Against measured gaps, our mean signed errors for s–p semiconductors and for insulators over 4.5 eV were: TASK +0.1 and −0.5 eV, mTASK +0.4 and +0.5, LAK −0.2 and −2.4, HLE17 −0.3 and −1.7, and r²SCAN −0.6 and −2.5. All were low for oxides with empty d shells, and TASK averaged −0.7 in oxides and fluorides. VASP gives the levels, and our own scripts find the band edges. Any check in GPAW calls Libxc through a wrapper of our own for LAK and HLE17, and makes some of its PAW files afresh."}, "structure": {"cell": {"a": 6.222, "c": 12.287}, "sites": [["Ca", "2c", "1/3", "2/3", 0.25], ["Ta", "2d", "1/3", "2/3", 0.75], ["Ta", "6g", 0.6414, 0, 0], ["O", "4f", "1/3", "2/3", 0.034], ["O", "6g", 0.2457, 0, 0], ["O", "12i", 0.0545, 0.4343, 0.6557]], "relaxed_in": "r²SCAN", "starting_structure": "a measured one from the Crystallography Open Database"}, "values": {"band_gap_in_LAK_in_eV": 4.31, "excess_of_the_least_direct_gap_over_the_band_gap_in_LAK_in_eV": 0.06}, "notes_on_the_results": {"notes": ["Band gap in LAK, by VASP, on the structure that r²SCAN gave: 4.31 eV, indirect, from A to a point near k = (0.32, 0.32, 0.21). The least direct gap is 4.37 eV, at a point near k = (0, 0, 0.25). Here k is in the reciprocal axes of the conventional cell.", "Band gap in r²SCAN itself, by our DFT code in the ground state: 4.09 eV, indirect, from A to a point near k = (0.32, 0.32, 0.2)."]}, "run_times": {"this_calculation": ["VASP, LAK ground state and band-edge search (32 atoms, 32 k-points): 16 min on 16 vCPUs (AMD EPYC)."]}}